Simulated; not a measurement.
{"formula": "TiPtSi", "space_group": "Pnma", "property": "Bader charges", "method": {"name": "r²SCAN, with Bader's analysis of the density", "program": "our DFT code", "known_error": "In our tests on over 100 crystals, our DFT code's and VASP's mean charges of an element differed by 0.01 e in the median, and by about 0.3 e at most, in perchlorates, where our DFT code's match a calculation with all the electrons."}, "notes": ["A Bader charge is not an oxidation state: in a salt it's usually smaller, and in an alloy it also counts how the atoms share the space.", "Our own script averages the atoms' charges, and gives any maximum of the density on a bond between two like atoms of a non-metal or metalloid to those atoms.", "Electrons between the atoms, as in an electride, count as an atom's unless the density has a maximum there.", "The values leave out spin–orbit coupling."], "caution": "The crystal's structure or ground state is in some doubt; see the notes after the results.", "structure": {"cell": {"a": 6.353, "b": 3.792, "c": 7.346}, "sites": [["Ti", "4c", 0.0268, 0.25, 0.174], ["Pt", "4c", 0.1478, 0.25, 0.5656], ["Si", "4c", 0.2579, 0.25, 0.8763]], "relaxed_in": "r²SCAN", "starting_structure": "a calculated one from the Materials Project"}, "values": {"mean_charges_e": {"Ti": 1.46, "Pt": -1.72, "Si": 0.26}, "mean_basin_volumes_Å3": {"Ti": 10.1, "Pt": 21.2, "Si": 12.9}}, "ground_state": {"method": "r²SCAN", "program": "our DFT code", "energy_above_hull_meV_per_atom": 0, "magnetic_order": "none"}, "notes_on_the_results": {"notes": ["The remaining notes are on the crystal's structure and ground state.", "The ground state's bands, in r²SCAN, touch or overlap only slightly, and that functional can close a real gap."]}, "run_times": {"this_property": ["Our DFT code, r²SCAN single point with Bader charges (12 atoms, 500 k-points): 26 s on 4 vCPUs (AMD EPYC)."]}}